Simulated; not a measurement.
{"formula": "RuGa2", "space_group": "Fddd", "property": "relaxed structure and ground state", "method": {"name": "SCAN", "program": "VASP 6.6.1", "in_general": "The crystal is relaxed with density functional theory in VASP, a plane-wave PAW code, using SCAN, a meta-GGA functional, with spin. DFT starts from a learned potential's guess (PET-MAD or PET-OMat) where that lies near the starting structure, and from the starting structure too where the guess goes far. A few collinear magnetic orders are tried wherever a moment survives, and the relaxation keeps the starting symmetry unless such an order lowers it. All this is at 0 K, for perfectly ordered crystals, without zero-point energy, spin–orbit coupling, a Hubbard U or long-range dispersion forces. VASP gives the energies, forces and stresses, and our own optimiser moves the atoms and the cell, with the stress corrected for the finite cutoff."}, "values": {"volume_Å3_per_atom": 13.81, "density_g_per_cm3": 9.64, "formation_energy_eV_per_atom": -0.457, "band_gap_eV": 0.32, "least_direct_gap_eV": 1.25, "magnetic_order": "none"}, "structure": {"origin_choice": 2, "cell": {"a": 4.698, "b": 8.151, "c": 8.656}, "sites": [["Ru", "8a", 0.125, 0.125, 0.125], ["Ga", "16f", 0.125, 0.4559, 0.125]], "relaxed_in": "SCAN", "starting_structure": "a calculated one from the Materials Project", "before_relaxation": {"space_group": "Fddd", "origin_choice": 2, "cell": {"a": 4.727, "b": 8.189, "c": 8.69}, "sites": [["Ru", "8a", 0.125, 0.125, 0.125], ["Ga", "16f", 0.125, 0.4559, 0.125]]}}, "notes_on_the_results": {"notes": ["Relaxed RuGa₂: space group Fddd, 6 atoms in the primitive cell, 13.81 Å³ per atom, 9.64 g/cm³", "Neighbours: Ru has 10 Ga (4 at 2.55, 2 at 2.70 and 4 at 2.72 Å) and 4 Ru at 3.20 Å. Ga has 5 Ru (2 at 2.55, 1 at 2.70 and 2 at 2.72 Å) and 5 Ga (2 at 2.57, 2 at 2.69 and 1 at 2.76 Å).", "Formation energy: −0.457 eV per atom, from hcp Ru (space group P6_3/mmc) and α-Ga (space group Cmce).", "Magnetism: no moments survive from a start with parallel spins.", "Band gap (SCAN): 0.32 eV, indirect, from Γ to a point near k = (0.65, 0, 0). The least direct gap is 1.25 eV, at a point near k = (0.13, 0.71, 0.91). Here k is in the reciprocal axes of the conventional cell."]}, "run_times": {"this_calculation": ["VASP, SCAN single point, 3 runs (6 atoms): from 12 min (256 k-points) to 56 min (63 k-points, spin-polarised, light settings) on 4 vCPUs (AMD EPYC), summing to 81 min.", "The learned potential PET-OMat, finite-difference Hessian to precondition DFT's relaxation, 2 runs (6 atoms): 12 s each on 4 vCPUs (AMD EPYC).", "VASP, SCAN relaxation, 2 runs (6 atoms, 3 steps): 6.3 min (5×5×5 k-mesh) and 7.1 min (240 k-points) on 16 vCPUs (AMD EPYC).", "VASP, SCAN single point with band energies (6 atoms, 240 k-points, bands at 322 k-points): 7.0 min on 16 vCPUs (Intel Xeon).", "Together these used 11 vCPU-hours."]}}